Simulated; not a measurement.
{"formula": "LiCdP", "space_group": "F-43m", "property": "the gap in a hybrid made for molecules, with unscreened exchange at long range", "method": {"name": "a long-range corrected hybrid, starting from the crystal as relaxed in r²SCAN", "program": "dft", "settings": {"hybrid": "LC-wPBE"}, "run_in": "LC-ωPBE", "as_run": ["The DFT code calculated the crystal as relaxed in r²SCAN, with no atom moved, in LC-ωPBE, which has no exact exchange at short range and 100% at long range, on PBE."], "in_general": "CAM-B3LYP (Yanai et al., 2004) and LC-ωPBE (Vydrov and Scuseria, 2006) lack a crystal's screening. Spin–orbit coupling and zero-point motion are left out. Allowing for those, in our tests CAM-B3LYP's gaps were 1 to 3 eV too wide in semiconductors and main-group oxides, and LC-ωPBE's 4 to 5, reaching 5 and 7 with partly filled d shells. CAM-B3LYP was within about 1 eV in alkali halides and alkaline-earth fluorides. The DFT code gives the levels and the moments. Our own scripts find the band edges, taking levels between the k-mesh's points from a like hybrid of shorter range."}, "notes": ["The DFT code calculated the crystal as relaxed in r²SCAN, with no atom moved, in LC-ωPBE, which has no exact exchange at short range and 100% at long range, on PBE."], "structure": {"cell": {"a": 6.092}, "sites": [["Li", "4a", 0, 0, 0], ["Cd", "4b", 0.5, 0.5, 0.5], ["P", "4c", 0.25, 0.25, 0.25]], "relaxed_in": "r²SCAN", "starting_structure": "a calculated one from the Open Quantum Materials Database"}, "values": {"band_gap_by_LC-ωPBE_in_eV": 5.79}, "notes_on_the_results": {"notes": ["Band gap (LC-ωPBE): 5.79 eV, direct, at Γ. r²SCAN's own gap is 1.11 eV, and direct."]}, "run_times": {"this_calculation": ["LC-ωPBE single point (3 atoms, 7×7×7 k-mesh): 14 s on 16 vCPUs (AMD EPYC).", "The DFT code, double-range-separated hybrid single point with band energies (3 atoms, 7×7×7 k-mesh, bands at 2 k-points): 46 s on 16 vCPUs (Intel Xeon).", "Together these used 16 vCPU-minutes."]}}